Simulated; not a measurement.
{"formula": "C2H3ClCu2N4S", "space_group": "C2/c", "property": "effective masses", "method": {"name": "r²SCAN+rVV10 without spin–orbit coupling or phonons, as the bare bands' conductivity masses, averaged over each edge's carriers at 300 K", "program": "The DFT code and BoltzTraP2 26.3.1"}, "notes": ["A carrier's mass is the harmonic mean over directions.", "The distance to the next band is the least at one k-point, among the states within 0.1 eV of the edge.", "A density-of-states mass gives the effective density of states at 300 K, and can lie under the conductivity mass where a band isn't parabolic.", "Values are capped at 50 mₑ. A heavier mass is only rough, and the interpolation's noise can make it far too light.", "Coordinates of k are in the reciprocal axes of the conventional cell.", "The remaining notes are on the crystal's structure and ground state.", "r²SCAN+rVV10 puts Cu's and Ag's filled d levels too high, so such a compound's gap is typically 0.6 to 1.1 eV too narrow, and can close."], "caution": "Some of these results are doubtful; see the notes after them.", "structure": {"cell": {"a": 11.388, "b": 6.917, "c": 17.15, "beta": 102.66}, "sites": [["Cu", "8f", 0.1365, 0.118, 0.0025], ["Cu", "8f", 0.1363, 0.2768, 0.8099], ["C", "8f", 0.0986, 0.3307, 0.4004], ["C", "8f", 0.1901, 0.1318, 0.6505], ["N", "8f", 0.009, 0.2028, 0.6521], ["N", "8f", 0.0116, 0.1477, 0.5793], ["N", "8f", 0.12, 0.1952, 0.6982], ["N", "8f", 0.1251, 0.0963, 0.5767], ["H", "8f", 0.0011, 0.3455, 0.3816], ["H", "8f", 0.1232, 0.1807, 0.4149], ["H", "8f", 0.1324, 0.4252, 0.4511], ["S", "8f", 0.156, 0.4021, 0.3143], ["Cl", "8f", 0.2212, 0.3709, 0.087]], "relaxed_in": "r²SCAN+rVV10", "starting_structure": "a measured one from the Crystallography Open Database"}, "values": {"electron_mass_mₑ": 14, "electron_masses_by_direction_mₑ": {"along b": 10, "at 5° from [101]": 14, "at 19° from [10−1]": 25}, "electron_density_of_states_mass_mₑ": 12, "effective_density_of_conduction_states_at_300_K_per_cm3": 9.9e+20, "conduction_bottom_at": "near k = (0, 0.46, 0)", "distance_to_the_next_conduction_band_eV": 0.0, "hole_mass_mₑ": 20, "hole_masses_by_direction_mₑ": {"at 3° from [101]": 12, "along b": 19, "at 21° from [10−1]": "over 50"}, "hole_density_of_states_mass_mₑ": 12, "effective_density_of_valence_states_at_300_K_per_cm3": 1.1e+21, "valence_top_at": "Γ", "distance_to_the_next_valence_band_eV": 0.0}, "ground_state": {"method": "r²SCAN+rVV10", "program": "dft", "energy_above_hull_meV_per_atom": 311, "magnetic_order": "none"}, "notes_on_the_results": {"notes": ["Holes, whose edge lies at Γ: 12.0 mₑ at 3° from [101], 18.6 along b and 60 at 21° from [10−1], with a harmonic mean of 19.5. Their density-of-states mass, with all bands and valleys, is 12.3 mₑ. At the edge's own wavevector, the next band lies 0.04 eV lower. Among the states within 0.1 eV of the edge, that vertical distance falls to zero."], "on_the_method": {"known_error": "We have no test on bands as narrow as its electrons' and holes', whose masses depend strongly on the functional, and whose real carriers often hop as small polarons."}}, "run_times": {"this_property": ["r²SCAN+rVV10 single point with band energies, 6 runs (52 atoms, 15 k-points): from 9 s (bands at 1 k-point) to 2.3 min (bands at 320 k-points) on 16 vCPUs (AMD EPYC), summing to 6.2 min.", "BoltzTraP2, band interpolation and Boltzmann transport (52 atoms, 17 bands, 222 irreducible k-points): 4 s on 4 vCPUs (Intel Xeon).", "Together these used 1.7 vCPU-hours."]}}